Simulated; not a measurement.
{"formula": "RuIrGa2", "space_group": "P4/mmm", "property": "electric field gradients and quadrupole couplings", "method": {"name": "r²SCAN", "program": "dft", "known_error": "These runs use's own PAW data, which differ from the ground state's."}, "notes": ["The gradients are for atoms at rest. Vzz is the tensor's principal value of largest size. A coupling is the size of eQVzz/h, for the isotope's tabulated quadrupole moment Q (Stone, IAEA, INDC(NDS)-0833, 2021).", "Spin–orbit coupling is left out, which can move the gradients at and beside Ir. In our tests it moved some heavy elements' by next to nothing, and Bi's in Bi₂Se₃ by over half."], "caution": "Some of these results are doubtful; see the notes after them.", "structure": {"cell": {"a": 4.249, "c": 3.014}, "sites": [["Ru", "1a", 0, 0, 0], ["Ir", "1c", 0.5, 0.5, 0], ["Ga", "2e", 0, 0.5, 0.5]], "relaxed_in": "r²SCAN", "starting_structure": "a calculated one from the Open Quantum Materials Database"}, "values": {"sites": {"Ru": {"Vzz_1e21_V_per_m2": -4.39, "asymmetry": 0.0, "isotope": "101Ru", "quadrupole_coupling_size_MHz": 48.8, "highest_NQR_line_MHz": 14.6}, "Ir": {"Vzz_1e21_V_per_m2": 10.1, "asymmetry": 0.0, "Vzz_axis": "along c", "isotope": "191Ir", "quadrupole_coupling_size_MHz": 199, "highest_NQR_line_MHz": 99.5}, "Ga": {"Vzz_1e21_V_per_m2": 1.01, "asymmetry": 0.91, "isotope": "69Ga", "quadrupole_coupling_size_MHz": 4.17, "highest_NQR_line_MHz": 2.35}}}, "ground_state": {"method": "r²SCAN", "program": "dft", "energy_above_hull_meV_per_atom": 17, "magnetic_order": "none"}, "notes_on_the_results": {"notes": ["By Löwdin's projections in the DFT code, Ir's d orbitals hold 8.13 electrons, and dxy + dx²−y² − (dxz + dyz)/2 − dz² is +0.04, with z along the axis of Vzz. These counts move charge from anions to cations, so they compare only between sites with like neighbours, and to about 0.03 electron. A positive imbalance makes Vzz more positive, but uneven p orbitals, which aren't counted, often outweigh it.", "The gradient at Ir is less sure than the known error says.", "At Ru and Ga, a coarser mesh of k-points may change the gradient by up to a quarter, or by 0.04 × 10²¹ V/m² where it is small.", "Where the asymmetry is near 1, Vzz's sign and axis say little.", "The remaining notes are on the crystal's structure and ground state.", "The crystal lies 17 meV per atom above another structure of this formula, one from the Materials Project in space group Fm-3m."]}, "run_times": {"this_property": ["r²SCAN single point with electric field gradients (4 atoms, 17,576 k-points): 2.0 min on 4 vCPUs (Intel Xeon).", "r²SCAN single point with electric field gradients on a coarser k-mesh as a check (4 atoms, 7,056 k-points): 24 s on 4 vCPUs (Intel Xeon).", "r²SCAN single point (4 atoms, 3,630 k-points): 31 s on 4 vCPUs (Intel Xeon).", "Together these used 12 vCPU-minutes."]}}